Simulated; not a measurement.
{"formula": "PbAs2O6", "space_group": "P-31m", "property": "point defect", "of": {"defect": "interstitial H"}, "method": {"name": "DD-RSH-CAM supercell at one k-point, with the atoms held where r²SCAN left them after a search in PBEsol, and corrected for its size", "program": "VASP 6.6.1, with our DFT code for the band gap and the permittivities, and pydefect 0.10.1 for the correction"}, "notes": ["Charges from +1 to −1 were calculated, in a supercell of 72 atoms whose images lie 9.8 Å apart. There, at one mean-value k-point, away from Γ, VASP relaxed eleven defect structures with PBEsol, and then, with r²SCAN, the best at each charge that the defect held. A relaxation stops, often at its first step in the second functional, once it is predicted to gain under 4 meV more in the first or 8 meV in the second, and that gain is counted. One that runs out of steps may have up to 50 meV left. The size correction (after Kumagai and Oba) uses a static permittivity of 15 to 26 by axis.", "VASP then ran DD-RSH-CAM on four of the defect's structures and on the perfect cell, with the atoms held. Those are the states that were stable in r²SCAN or might become so, and the hybrid hasn't tested any other charge. The valence-band top is the perfect cell's highest level, moved by r²SCAN's step from its k-point to the true top, and the gap of 5.0 eV is DD-RSH-CAM's by our DFT code. These values leave out spin–orbit coupling, which narrows the ground state's gap by 0.17 eV. DD-RSH-CAM's share of exact exchange falls from 100% at short range to 24% at long range, which is the inverse of the crystal's electronic permittivity, and is half way between at 0.3 Å.", "Only its likeliest places were calculated, so a lower one may have been missed. Only the nearest neighbours are listed, so longer bonds may be left out.", "In our tests on nine oxides of Zn, Cd or main-group metals, DD-RSH-CAM's gap was always wider than the measured one, by 0.7 eV on average. So this gap may be too wide, and levels may lie nearer one edge or both than is given.", "The remaining notes are on the crystal's structure and ground state.", "The gap in r²SCAN is typically 20 to 30% too narrow, by our tests.", "With spin–orbit coupling a gap in r²SCAN is usually too narrow, so it needn't be nearer the real one than the gap without."], "caution": "Some of these results are doubtful; see the notes after them.", "values": {"host_band_gap_eV": 4.96, "stable_charges": [1, -1], "transition_levels": [{"charges": "+1/-1", "above_valence_band_eV": 3.82, "below_conduction_band_eV": 1.14}]}, "structure": {"cell": {"a": 4.889, "c": 5.528}, "sites": [["Pb", "1a", 0, 0, 0], ["As", "2d", "1/3", "2/3", 0.5], ["O", "6k", 0.3841, 0, 0.3127]], "relaxed_in": "r²SCAN", "starting_structure": "a calculated one from the Materials Project"}, "ground_state": {"method": "r²SCAN", "program": "our DFT code", "energy_above_hull_meV_per_atom": 0, "magnetic_order": "none"}, "notes_on_the_results": {"notes": ["As the Fermi level rises through the gap, the defect's charge goes from +1 to −1. (+1/−1) lies 3.82 eV above the valence-band top and 1.14 eV below the conduction-band bottom. It takes more than one electron at once (negative U), and there the charge 0 lies 0.42 eV higher.", "Counting from the valence-band top, the study from r²SCAN's energies, in HSE06's gap of 3.9 eV, has (+1/0) at 2.89 eV; (0/−1) at 3.03 eV. That puts (+1/0) 0.97 eV and (0/−1) 0.83 eV below HSE06's conduction-band bottom. That study's energy at a charge of 0 isn't plain r²SCAN's, whose self-interaction tends to spread a carrier. The trapped electron's energy is taken from its orbital, as calculated in the same structure without that carrier. Not all of that study's levels are settled.", "At a charge of +1, it has 1 O at 0.99 Å. At a charge of −1, it has 1 O at 1.00 Å, and one O atom has moved 0.8 Å away from it.", "At a charge of −1, DD-RSH-CAM leaves a force of 1.3 eV/Å, net of any in the perfect cell, on an atom, so that state might gain up to some tenths of an eV by relaxing. With self-interaction taken out, the study in r²SCAN traps an electron 0.97 eV from the conduction-band bottom, at a charge of 0. Methods can differ by half an eV or more on such a carrier, even on one structure."], "on_the_method": {"known_error": "This sort of defect wasn't checked systematically, but donors' levels deeper than 0.1 eV were 0.4 eV from measured ones on average, and anion vacancies' 0.2 eV."}}, "run_times": {"this_property": ["Our DFT code, r²SCAN DFPT permittivity and Born charges with their ground state (9 atoms, 81 k-points, further k-points of its own for the field's response): 19 s on 4 vCPUs (AMD EPYC).", "Our DFT code, RPA@r²SCAN dielectric matrix at one q-point with its ground state (9 atoms, 2×2×2 k-mesh, 1,027 empty bands, 150 eV screening cutoff): 12 s on 16 vCPUs (Intel Xeon).", "Our DFT code, DD-RSH-CAM single point (9 atoms, 4×4×4 k-mesh): 21 s on 16 vCPUs (Intel Xeon).", "Our DFT code, DD-RSH-CAM's screened stand-in single point with band energies (9 atoms, 4×4×4 k-mesh, bands at 1 k-point): 21 s on 16 vCPUs (Intel Xeon).", "Our DFT code, r²SCAN single point (9 atoms, 81 k-points): 6 s on 4 vCPUs (Intel Xeon).", "Our DFT code, HSE06 single point with band energies (9 atoms, 4×4×4 k-mesh, bands at 1 k-point): 9 s on 16 vCPUs (Intel Xeon).", "Our DFT code, r²SCAN single point with band energies (9 atoms, 6×6×6 k-mesh, bands at 4 k-points): 6 s on 4 vCPUs (Intel Xeon).", "Our DFT code, r²SCAN DFPT Γ-point phonons, permittivity and Born charges with their ground state (9 atoms, 81 k-points, further k-points of its own for the field's response): 8 s on 16 vCPUs (AMD EPYC).", "pydefect, finite-size charge corrections, 18 runs: 2 to 4 s each on 4 vCPUs, summing to 57 s.", "Its runs, timed or not, include those on the perfect crystal, and the semilocal search for the defect's structures."]}}